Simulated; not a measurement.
{"formula": "FeTe", "space_group": "P4/nmm", "property": "the elastic constants, and the bulk, shear and Young's moduli", "method": {"name": "small strains, starting from the crystal as relaxed in PBE+D3", "program": "our DFT code", "run_in": "PBE+D3", "as_run": ["Our DFT code strained the relaxed crystal, in PBE+D3."], "by_quantity": ["bulk modulus: PBE+D3, Hill's mean"], "in_general": "The cell is strained slightly along each independent direction, its atoms are relaxed, and the elastic constants are read from the stresses, in the ground state's own method and magnetic order. The moduli are Hill's means for a dense polycrystal at 0 K. They say how a perfect crystal gives at first, and nothing of when it yields or breaks. Our DFT code, VASP or ABINIT gives the forces and stresses, and our own scripts fit the constants to them. Outside our DFT code they also relax the atoms, and they correct VASP's stress for its cutoff.", "caveats": ["The ground state's runs didn't search the filling of the open d or f shell, so a state of lower energy, perhaps with a gap, may have been missed.", "Real crystals have extra Fe between the layers, as in Fe₁.₀₅Te. It is left out here."]}, "notes": ["Our DFT code strained the relaxed crystal, in PBE+D3."], "structure": {"origin_choice": 2, "cell": {"a": 3.603, "c": 6.296}, "sites": [["Fe", "2a", 0.75, 0.25, 0], ["Te", "2c", 0.25, 0.25, 0.2905]], "relaxed_in": "PBE+D3", "starting_structure": "a calculated one from the Materials Project"}, "values": {"bulk_modulus_in_GPa": 52, "shear_modulus_in_GPa": 29, "Young's_modulus_in_GPa": 73}, "notes_on_the_results": {"notes": ["Elastic constants in GPa (atoms relaxed under strains of about 2%, x along a and y in the plane of a and b): C₁₁ = 102, C₁₂ = 68.5, C₁₃ = 30.7, C₃₃ = 52.4, C₄₄ = 30.1, C₆₆ = 57.4.", "A polycrystal, by Hill's mean: bulk modulus 51.8 GPa, shear modulus 29.0 GPa, Young's modulus 73.3 GPa, Poisson's ratio 0.26."]}, "run_times": {"this_calculation": ["Our DFT code, PBE+D3 relaxation in a fixed cell for the elastic constants, 5 runs (4 atoms, 4,800 k-points, spin-polarised): from 19 s (2 steps) to 3.5 min (4 steps) on 16 vCPUs, summing to 8.7 min."]}}